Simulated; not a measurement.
{"series": "Core levels after adsorption of SiPh(OMe)3 on amorphous SiO₂", "what_changes": "how the surface is ended", "about": "These values are gathered from the members' own records, and the series may have further members that aren't given here. A pair of members is compared in the methods that have both. The methods disagree on it if two put it in opposite orders, each by more than any stated margin, and it's otherwise too close to tell if one is within that margin. Signs are counted likewise. A percentage is null where the mean size is within the margin. Agreement between methods doesn't show that they're right.", "quantities": [{"quantity": "Si 2p3/2 binding energy from the clean face's vacuum level, in eV", "methods_and_checks": ["Plane-wave PAW DFT in VASP 6.6.1, as the difference of total energies with and without a core hole, corrected on a surface for the hole's periodic images. Each functional takes the same structure, which r²SCAN+rVV10 in our DFT code relaxed, mostly from a learned potential's proposal. Each element's binding energies are tied to one measured line, so the functionals' agreement on their size shows little, and it's their changes between members that test them. The runs have a frozen core, and on our test molecules r²SCAN's 2p shifts of Al, Si, P and S were on average 6 to 7% larger than all-electron PySCF's, by up to 0.6 eV, and some metals' were off by as large a share or more. A small shift whose initial- and final-state parts nearly cancel can be off by a larger one. A member with unlike atoms of an element gives the sort that its note names. Unless the quantity names an element, that atom can be of another element from one member to the next, as the one that binds comes first. Outside metals each face has its own zero, its vacuum level, so a change of binding energy between faces includes that of their potentials, and spectra wouldn't show it as it stands. Members can differ in their site and coverage, and their own records have the known errors."], "members": [{"member": "amorphous SiO₂ with 4.1 Si–CH₃ per nm²", "note": "2p3/2 of Si in SiPh(OMe)3 (which has no bond to the surface), bonded to 3 O and C; its sort is unchecked against measurements", "r²SCAN": 106.43, "HSE06": 106.48, "PBEsol": 106.29}, {"member": "amorphous SiO₂ with 4.1 OH per nm²", "note": "2p3/2 of Si in SiPh(OMe)3 (which has no bond to the surface), bonded to 3 O and C; its sort is unchecked against measurements", "r²SCAN": 107.52, "HSE06": 107.57, "PBEsol": 107.37}, {"member": "dried amorphous SiO₂, with strained, exposed Si and 1.4 free OH per nm²", "note": "2p3/2 of Si in SiPh(OMe)3, bonded to 3 O and C; its sort is unchecked against measurements", "r²SCAN": 108.58, "HSE06": 108.66, "PBEsol": 108.41}], "agreement": {"margin": 0.1, "all methods": {"on_each_member's_sign": {"agree": 3, "disagree": 0}, "on_each_pair's_order": {"agree": 3, "disagree": 0}}, "HSE06 against r²SCAN": {"on_each_member's_sign": {"agree": 3, "disagree": 0}, "on_each_pair's_order": {"agree": 3, "disagree": 0}, "mean_difference": 0.06, "mean_absolute_difference_as_percent_of_the_mean_size": 0.1, "mean_absolute_difference_in_changes_between_members_as_percent_of_their_mean_size": 1.4}, "PBEsol against r²SCAN": {"on_each_member's_sign": {"agree": 3, "disagree": 0}, "on_each_pair's_order": {"agree": 3, "disagree": 0}, "mean_difference": -0.153, "mean_absolute_difference_as_percent_of_the_mean_size": 0.1, "mean_absolute_difference_in_changes_between_members_as_percent_of_their_mean_size": 1.4}}}, {"quantity": "shift from free SiPh(OMe)3's Si bonded to 3 O and C, in eV", "methods_and_checks": ["Plane-wave PAW DFT in VASP 6.6.1, as the difference of total energies with and without a core hole, corrected on a surface for the hole's periodic images. Each functional takes the same structure, which r²SCAN+rVV10 in our DFT code relaxed, mostly from a learned potential's proposal. Each element's binding energies are tied to one measured line, so the functionals' agreement on their size shows little, and it's their changes between members that test them. The runs have a frozen core, and on our test molecules r²SCAN's 2p shifts of Al, Si, P and S were on average 6 to 7% larger than all-electron PySCF's, by up to 0.6 eV, and some metals' were off by as large a share or more. A small shift whose initial- and final-state parts nearly cancel can be off by a larger one. A member with unlike atoms of an element gives the sort that its note names. Unless the quantity names an element, that atom can be of another element from one member to the next, as the one that binds comes first. Outside metals each face has its own zero, its vacuum level, so a change of binding energy between faces includes that of their potentials, and spectra wouldn't show it as it stands. Members can differ in their site and coverage, and their own records have the known errors."], "members": [{"member": "amorphous SiO₂ with 4.1 Si–CH₃ per nm²", "note": "2p3/2 of Si in SiPh(OMe)3 (which has no bond to the surface), bonded to 3 O and C; counted from free SiPh(OMe)3's Si bonded to 3 O and C; its sort is unchecked against measurements", "r²SCAN": -0.68, "HSE06": -0.69, "PBEsol": -0.73}, {"member": "amorphous SiO₂ with 4.1 OH per nm²", "note": "2p3/2 of Si in SiPh(OMe)3 (which has no bond to the surface), bonded to 3 O and C; counted from free SiPh(OMe)3's Si bonded to 3 O and C; its sort is unchecked against measurements", "r²SCAN": 0.4, "HSE06": 0.4, "PBEsol": 0.36}, {"member": "dried amorphous SiO₂, with strained, exposed Si and 1.4 free OH per nm²", "note": "2p3/2 of Si in SiPh(OMe)3, bonded to 3 O and C; counted from free SiPh(OMe)3's Si bonded to 3 O and C; its sort is unchecked against measurements", "r²SCAN": 1.46, "HSE06": 1.49, "PBEsol": 1.39}], "agreement": {"margin": 0.1, "all methods": {"on_each_member's_sign": {"agree": 3, "disagree": 0}, "on_each_pair's_order": {"agree": 3, "disagree": 0}}, "HSE06 against r²SCAN": {"on_each_member's_sign": {"agree": 3, "disagree": 0}, "on_each_pair's_order": {"agree": 3, "disagree": 0}, "mean_difference": 0.00667, "mean_absolute_difference_as_percent_of_the_mean_size": 1.6, "mean_absolute_difference_in_changes_between_members_as_percent_of_their_mean_size": 1.9}, "PBEsol against r²SCAN": {"on_each_member's_sign": {"agree": 3, "disagree": 0}, "on_each_pair's_order": {"agree": 3, "disagree": 0}, "mean_difference": -0.0533, "mean_absolute_difference_as_percent_of_the_mean_size": 6.3, "mean_absolute_difference_in_changes_between_members_as_percent_of_their_mean_size": 1.4}}}, {"quantity": "O 1s binding energy from the clean face's vacuum level, in eV", "methods_and_checks": ["Plane-wave PAW DFT in VASP 6.6.1, as the difference of total energies with and without a core hole, corrected on a surface for the hole's periodic images. Each functional takes the same structure, which r²SCAN+rVV10 in our DFT code relaxed, mostly from a learned potential's proposal. Each element's binding energies are tied to one measured line, so the functionals' agreement on their size shows little, and it's their changes between members that test them. The runs have a frozen core, and on our test molecules r²SCAN's 2p shifts of Al, Si, P and S were on average 6 to 7% larger than all-electron PySCF's, by up to 0.6 eV, and some metals' were off by as large a share or more. A small shift whose initial- and final-state parts nearly cancel can be off by a larger one. A member with unlike atoms of an element gives the sort that its note names. Unless the quantity names an element, that atom can be of another element from one member to the next, as the one that binds comes first. Outside metals each face has its own zero, its vacuum level, so a change of binding energy between faces includes that of their potentials, and spectra wouldn't show it as it stands. Members can differ in their site and coverage, and their own records have the known errors."], "members": [{"member": "amorphous SiO₂ with 4.1 Si–CH₃ per nm²", "note": "1s of O in SiPh(OMe)3 (which has no bond to the surface), bonded to C and Si; its sort is unchecked against measurements", "r²SCAN": 537.02, "HSE06": 536.99, "PBEsol": 537.08}, {"member": "amorphous SiO₂ with 4.1 OH per nm²", "note": "1s of O in SiPh(OMe)3 (which has no bond to the surface), bonded to C and Si; the mean of 1 at 538.00 and 2 at 538.22 in r²SCAN; its sort is unchecked against measurements", "r²SCAN": 538.15, "HSE06": 538.12, "PBEsol": 538.2}, {"member": "dried amorphous SiO₂, with strained, exposed Si and 1.4 free OH per nm²", "note": "1s of O in SiPh(OMe)3, bonded to C and Si, and to Si of the surface; its sort is unchecked against measurements", "r²SCAN": 540.0, "HSE06": 540.0, "PBEsol": 540.0}], "agreement": {"margin": 0.1, "all methods": {"on_each_member's_sign": {"agree": 3, "disagree": 0}, "on_each_pair's_order": {"agree": 3, "disagree": 0}}, "HSE06 against r²SCAN": {"on_each_member's_sign": {"agree": 3, "disagree": 0}, "on_each_pair's_order": {"agree": 3, "disagree": 0}, "mean_difference": -0.02, "mean_absolute_difference_as_percent_of_the_mean_size": 0.0, "mean_absolute_difference_in_changes_between_members_as_percent_of_their_mean_size": 1.0}, "PBEsol against r²SCAN": {"on_each_member's_sign": {"agree": 3, "disagree": 0}, "on_each_pair's_order": {"agree": 3, "disagree": 0}, "mean_difference": 0.0367, "mean_absolute_difference_as_percent_of_the_mean_size": 0.0, "mean_absolute_difference_in_changes_between_members_as_percent_of_their_mean_size": 2.0}}}, {"quantity": "shift from free SiPh(OMe)3's O bonded to C and Si, in eV", "methods_and_checks": ["Plane-wave PAW DFT in VASP 6.6.1, as the difference of total energies with and without a core hole, corrected on a surface for the hole's periodic images. Each functional takes the same structure, which r²SCAN+rVV10 in our DFT code relaxed, mostly from a learned potential's proposal. Each element's binding energies are tied to one measured line, so the functionals' agreement on their size shows little, and it's their changes between members that test them. The runs have a frozen core, and on our test molecules r²SCAN's 2p shifts of Al, Si, P and S were on average 6 to 7% larger than all-electron PySCF's, by up to 0.6 eV, and some metals' were off by as large a share or more. A small shift whose initial- and final-state parts nearly cancel can be off by a larger one. A member with unlike atoms of an element gives the sort that its note names. Unless the quantity names an element, that atom can be of another element from one member to the next, as the one that binds comes first. Outside metals each face has its own zero, its vacuum level, so a change of binding energy between faces includes that of their potentials, and spectra wouldn't show it as it stands. Members can differ in their site and coverage, and their own records have the known errors."], "members": [{"member": "amorphous SiO₂ with 4.1 Si–CH₃ per nm²", "note": "1s of O in SiPh(OMe)3 (which has no bond to the surface), bonded to C and Si; counted from free SiPh(OMe)3's O bonded to C and Si; its sort is unchecked against measurements", "r²SCAN": -0.77, "HSE06": -0.78, "PBEsol": -0.81}, {"member": "amorphous SiO₂ with 4.1 OH per nm²", "note": "1s of O in SiPh(OMe)3 (which has no bond to the surface), bonded to C and Si; the mean of 1 at 0.18 and 2 at 0.45 in r²SCAN; counted from free SiPh(OMe)3's O bonded to C and Si; its sort is unchecked against measurements", "r²SCAN": 0.36, "HSE06": 0.34, "PBEsol": 0.3}, {"member": "dried amorphous SiO₂, with strained, exposed Si and 1.4 free OH per nm²", "note": "1s of O in SiPh(OMe)3, bonded to C and Si, and to Si of the surface; counted from free SiPh(OMe)3's O bonded to C and Si; its sort is unchecked against measurements", "r²SCAN": 2.18, "HSE06": 2.2, "PBEsol": 2.08}], "agreement": {"margin": 0.1, "all methods": {"on_each_member's_sign": {"agree": 3, "disagree": 0}, "on_each_pair's_order": {"agree": 3, "disagree": 0}}, "HSE06 against r²SCAN": {"on_each_member's_sign": {"agree": 3, "disagree": 0}, "on_each_pair's_order": {"agree": 3, "disagree": 0}, "mean_difference": -0.00333, "mean_absolute_difference_as_percent_of_the_mean_size": 1.5, "mean_absolute_difference_in_changes_between_members_as_percent_of_their_mean_size": 1.4}, "PBEsol against r²SCAN": {"on_each_member's_sign": {"agree": 3, "disagree": 0}, "on_each_pair's_order": {"agree": 3, "disagree": 0}, "mean_difference": -0.0667, "mean_absolute_difference_as_percent_of_the_mean_size": 6.0, "mean_absolute_difference_in_changes_between_members_as_percent_of_their_mean_size": 2.0}}}, {"quantity": "C 1s binding energy from the clean face's vacuum level, in eV", "methods_and_checks": ["Plane-wave PAW DFT in VASP 6.6.1, as the difference of total energies with and without a core hole, corrected on a surface for the hole's periodic images. Each functional takes the same structure, which r²SCAN+rVV10 in our DFT code relaxed, mostly from a learned potential's proposal. Each element's binding energies are tied to one measured line, so the functionals' agreement on their size shows little, and it's their changes between members that test them. The runs have a frozen core, and on our test molecules r²SCAN's 2p shifts of Al, Si, P and S were on average 6 to 7% larger than all-electron PySCF's, by up to 0.6 eV, and some metals' were off by as large a share or more. A small shift whose initial- and final-state parts nearly cancel can be off by a larger one. A member with unlike atoms of an element gives the sort that its note names. Unless the quantity names an element, that atom can be of another element from one member to the next, as the one that binds comes first. Outside metals each face has its own zero, its vacuum level, so a change of binding energy between faces includes that of their potentials, and spectra wouldn't show it as it stands. Members can differ in their site and coverage, and their own records have the known errors."], "members": [{"member": "amorphous SiO₂ with 4.1 Si–CH₃ per nm²", "note": "1s of C in SiPh(OMe)3 (which has no bond to the surface), bonded to 2 C and Si; its sort is unchecked against measurements", "r²SCAN": 288.71, "HSE06": 288.78, "PBEsol": 288.84}, {"member": "amorphous SiO₂ with 4.1 OH per nm²", "note": "1s of C in SiPh(OMe)3 (which has no bond to the surface), bonded to 2 C and Si; its sort is unchecked against measurements", "r²SCAN": 289.42, "HSE06": 289.49, "PBEsol": 289.54}, {"member": "dried amorphous SiO₂, with strained, exposed Si and 1.4 free OH per nm²", "note": "1s of C in SiPh(OMe)3, bonded to 3 H and O; the mean of 2 at 292.31 and 1 at 292.99 in r²SCAN; its sort is unchecked against measurements", "r²SCAN": 292.54, "HSE06": 292.58, "PBEsol": 292.4}]}, {"quantity": "shift from free SiPh(OMe)3's C bonded to 2 C and Si, in eV", "methods_and_checks": ["Plane-wave PAW DFT in VASP 6.6.1, as the difference of total energies with and without a core hole, corrected on a surface for the hole's periodic images. Each functional takes the same structure, which r²SCAN+rVV10 in our DFT code relaxed, mostly from a learned potential's proposal. Each element's binding energies are tied to one measured line, so the functionals' agreement on their size shows little, and it's their changes between members that test them. The runs have a frozen core, and on our test molecules r²SCAN's 2p shifts of Al, Si, P and S were on average 6 to 7% larger than all-electron PySCF's, by up to 0.6 eV, and some metals' were off by as large a share or more. A small shift whose initial- and final-state parts nearly cancel can be off by a larger one. A member with unlike atoms of an element gives the sort that its note names. Unless the quantity names an element, that atom can be of another element from one member to the next, as the one that binds comes first. Outside metals each face has its own zero, its vacuum level, so a change of binding energy between faces includes that of their potentials, and spectra wouldn't show it as it stands. Members can differ in their site and coverage, and their own records have the known errors."], "members": [{"member": "amorphous SiO₂ with 4.1 Si–CH₃ per nm²", "note": "1s of C in SiPh(OMe)3 (which has no bond to the surface), bonded to 2 C and Si; counted from free SiPh(OMe)3's C bonded to 2 C and Si; its sort is unchecked against measurements", "r²SCAN": -0.9, "HSE06": -0.91, "PBEsol": -0.94}, {"member": "amorphous SiO₂ with 4.1 OH per nm²", "note": "1s of C in SiPh(OMe)3 (which has no bond to the surface), bonded to 2 C and Si; counted from free SiPh(OMe)3's C bonded to 2 C and Si; its sort is unchecked against measurements", "r²SCAN": -0.18, "HSE06": -0.2, "PBEsol": -0.24}, {"member": "dried amorphous SiO₂, with strained, exposed Si and 1.4 free OH per nm²", "note": "1s of C in SiPh(OMe)3, bonded to 2 C and Si; counted from free SiPh(OMe)3's C bonded to 2 C and Si; its sort is unchecked against measurements", "r²SCAN": 0.86, "HSE06": 0.88, "PBEsol": 0.82}], "agreement": {"margin": 0.1, "all methods": {"on_each_member's_sign": {"agree": 3, "disagree": 0}, "on_each_pair's_order": {"agree": 3, "disagree": 0}}, "HSE06 against r²SCAN": {"on_each_member's_sign": {"agree": 3, "disagree": 0}, "on_each_pair's_order": {"agree": 3, "disagree": 0}, "mean_difference": -0.00333, "mean_absolute_difference_as_percent_of_the_mean_size": 2.6, "mean_absolute_difference_in_changes_between_members_as_percent_of_their_mean_size": 2.3}, "PBEsol against r²SCAN": {"on_each_member's_sign": {"agree": 3, "disagree": 0}, "on_each_pair's_order": {"agree": 3, "disagree": 0}, "mean_difference": -0.0467, "mean_absolute_difference_as_percent_of_the_mean_size": 7.2, "mean_absolute_difference_in_changes_between_members_as_percent_of_their_mean_size": 1.1}}}, {"quantity": "shift from free SiPh(OMe)3's C bonded to 3 H and O, in eV", "methods_and_checks": ["Plane-wave PAW DFT in VASP 6.6.1, as the difference of total energies with and without a core hole, corrected on a surface for the hole's periodic images. Each functional takes the same structure, which r²SCAN+rVV10 in our DFT code relaxed, mostly from a learned potential's proposal. Each element's binding energies are tied to one measured line, so the functionals' agreement on their size shows little, and it's their changes between members that test them. The runs have a frozen core, and on our test molecules r²SCAN's 2p shifts of Al, Si, P and S were on average 6 to 7% larger than all-electron PySCF's, by up to 0.6 eV, and some metals' were off by as large a share or more. A small shift whose initial- and final-state parts nearly cancel can be off by a larger one. A member with unlike atoms of an element gives the sort that its note names. Unless the quantity names an element, that atom can be of another element from one member to the next, as the one that binds comes first. Outside metals each face has its own zero, its vacuum level, so a change of binding energy between faces includes that of their potentials, and spectra wouldn't show it as it stands. Members can differ in their site and coverage, and their own records have the known errors."], "members": [{"member": "amorphous SiO₂ with 4.1 Si–CH₃ per nm²", "note": "1s of C in SiPh(OMe)3 (which has no bond to the surface), bonded to 3 H and O; counted from free SiPh(OMe)3's C bonded to 3 H and O; its sort is unchecked against measurements", "r²SCAN": -0.65, "HSE06": -0.65, "PBEsol": -0.69}, {"member": "amorphous SiO₂ with 4.1 OH per nm²", "note": "1s of C in SiPh(OMe)3 (which has no bond to the surface), bonded to 3 H and O; counted from free SiPh(OMe)3's C bonded to 3 H and O; its sort is unchecked against measurements", "r²SCAN": 0.06, "HSE06": 0.08, "PBEsol": 0.02}, {"member": "dried amorphous SiO₂, with strained, exposed Si and 1.4 free OH per nm²", "note": "1s of C in SiPh(OMe)3, bonded to 3 H and O; the mean of 2 at 0.20 and 1 at 0.81 in r²SCAN; counted from free SiPh(OMe)3's C bonded to 3 H and O and free SiPh(OMe)3's C bonded to 3 H and O (the one at 292.18 eV in r²SCAN, 1.42 Å from its heavy neighbour); its sort is unchecked against measurements", "r²SCAN": 0.4, "HSE06": 0.43, "PBEsol": 0.32}], "agreement": {"margin": 0.1, "all methods": {"on_each_member's_sign": {"agree": 2, "disagree": 0, "too_close_to_tell": 1}, "on_each_pair's_order": {"agree": 3, "disagree": 0}}, "HSE06 against r²SCAN": {"on_each_member's_sign": {"agree": 2, "disagree": 0, "too_close_to_tell": 1}, "on_each_pair's_order": {"agree": 3, "disagree": 0}, "mean_difference": 0.0167, "mean_absolute_difference_as_percent_of_the_mean_size": 4.5, "mean_absolute_difference_in_changes_between_members_as_percent_of_their_mean_size": 2.9}, "PBEsol against r²SCAN": {"on_each_member's_sign": {"agree": 2, "disagree": 0, "too_close_to_tell": 1}, "on_each_pair's_order": {"agree": 3, "disagree": 0}, "mean_difference": -0.0533, "mean_absolute_difference_as_percent_of_the_mean_size": 14.4, "mean_absolute_difference_in_changes_between_members_as_percent_of_their_mean_size": 3.8}}}, {"quantity": "shift from free SiPh(OMe)3's C bonded to H and 2 C, in eV", "methods_and_checks": ["Plane-wave PAW DFT in VASP 6.6.1, as the difference of total energies with and without a core hole, corrected on a surface for the hole's periodic images. Each functional takes the same structure, which r²SCAN+rVV10 in our DFT code relaxed, mostly from a learned potential's proposal. Each element's binding energies are tied to one measured line, so the functionals' agreement on their size shows little, and it's their changes between members that test them. The runs have a frozen core, and on our test molecules r²SCAN's 2p shifts of Al, Si, P and S were on average 6 to 7% larger than all-electron PySCF's, by up to 0.6 eV, and some metals' were off by as large a share or more. A small shift whose initial- and final-state parts nearly cancel can be off by a larger one. A member with unlike atoms of an element gives the sort that its note names. Unless the quantity names an element, that atom can be of another element from one member to the next, as the one that binds comes first. Outside metals each face has its own zero, its vacuum level, so a change of binding energy between faces includes that of their potentials, and spectra wouldn't show it as it stands. Members can differ in their site and coverage, and their own records have the known errors."], "members": [{"member": "amorphous SiO₂ with 4.1 Si–CH₃ per nm²", "note": "1s of C in SiPh(OMe)3 (which has no bond to the surface), bonded to H and 2 C; counted from free SiPh(OMe)3's C bonded to H and 2 C (the mean of 5 such atoms, at 290.14 eV in r²SCAN, which lie from 290.06 to 290.19); its sort is unchecked against measurements", "r²SCAN": -1.03, "HSE06": -1.04, "PBEsol": -1.08}, {"member": "amorphous SiO₂ with 4.1 OH per nm²", "note": "1s of C in SiPh(OMe)3 (which has no bond to the surface), bonded to H and 2 C; counted from free SiPh(OMe)3's C bonded to H and 2 C (the mean of 5 such atoms, at 290.14 eV in r²SCAN, which lie from 290.06 to 290.19); its sort is unchecked against measurements", "r²SCAN": -0.51, "HSE06": -0.54, "PBEsol": -0.58}, {"member": "dried amorphous SiO₂, with strained, exposed Si and 1.4 free OH per nm²", "note": "1s of C in SiPh(OMe)3, bonded to H and 2 C; counted from free SiPh(OMe)3's C bonded to H and 2 C (the mean of 5 such atoms, at 290.14 eV in r²SCAN, which lie from 290.06 to 290.19); its sort is unchecked against measurements", "r²SCAN": 0.74, "HSE06": 0.75, "PBEsol": 0.68}], "agreement": {"margin": 0.1, "all methods": {"on_each_member's_sign": {"agree": 3, "disagree": 0}, "on_each_pair's_order": {"agree": 3, "disagree": 0}}, "HSE06 against r²SCAN": {"on_each_member's_sign": {"agree": 3, "disagree": 0}, "on_each_pair's_order": {"agree": 3, "disagree": 0}, "mean_difference": -0.01, "mean_absolute_difference_as_percent_of_the_mean_size": 2.2, "mean_absolute_difference_in_changes_between_members_as_percent_of_their_mean_size": 2.3}, "PBEsol against r²SCAN": {"on_each_member's_sign": {"agree": 3, "disagree": 0}, "on_each_pair's_order": {"agree": 3, "disagree": 0}, "mean_difference": -0.06, "mean_absolute_difference_as_percent_of_the_mean_size": 7.9, "mean_absolute_difference_in_changes_between_members_as_percent_of_their_mean_size": 1.1}}}]}